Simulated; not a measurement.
{"formula": "Sr2CaBN3", "space_group": "P4/mmm", "property": "point defect", "of": {"defect": "La on Sr's site"}, "method": {"name": "r²SCAN supercell at one k-point, searched from several starting structures in PBEsol, corrected for its size, and set against HSE06's band edges", "program": "VASP 6.6.1, with our DFT code for the band edges and the permittivity, and pydefect 0.10.1 for the correction"}, "notes": ["Charges from +1 to −1 were calculated, in a supercell of 56 atoms whose images lie 10.5 Å apart. There, at one mean-value k-point, away from Γ, VASP relaxed eleven defect structures with PBEsol, and then, with r²SCAN, the best at each charge that the defect held. A relaxation stops, often at its first step in the second functional, once it is predicted to gain under 4 meV more in the first or 8 meV in the second, and that gain is counted. One that runs out of steps may have up to 50 meV left. The size correction (after Kumagai and Oba) uses a static permittivity of 24 to 124 by axis.", "Where La has a partly filled d or f shell, its levels are less sure, since r²SCAN misplaces such a shell.", "Only the nearest neighbours are listed, so longer bonds may be left out.", "The remaining notes are on the crystal's structure and ground state.", "The gap in r²SCAN is typically 20 to 30% too narrow, by our tests."], "caution": "Some of these results are doubtful; see the notes after them.", "structure": {"cell": {"a": 3.716, "c": 8.379}, "sites": [["Sr", "2g", 0, 0, 0.2849], ["Ca", "1c", 0.5, 0.5, 0], ["B", "1d", 0.5, 0.5, 0.5], ["N", "1a", 0, 0, 0], ["N", "2h", 0.5, 0.5, 0.3392]], "relaxed_in": "r²SCAN", "starting_structure": "a calculated one, made by putting other elements into a structure from the Materials Project or the Crystallography Open Database and relaxing it with the learned potential PET-OMat"}, "values": {"host_band_gap_eV": 1.7, "stable_charges": [1, 0], "transition_levels": [{"charges": "+1/0", "above_valence_band_eV": 1.7, "below_conduction_band_eV": 0.0, "kind": "shallow donor"}], "formation_energy_with_fermi_level_at_valence_band_top_eV": {"+1": -0.85, "0": 0.84}, "formation_energy_with_fermi_level_in_mid_gap_eV": 0.0, "growth_for_these_energies": {"favours_the_defect": "most", "chemical_potentials_from_elements_at_0_K_eV": {"La": -1.33, "Sr": -0.16}, "in_equilibrium_with": ["the phases into which the crystal would decompose, in its place", "solid Sr₃BN₃ (structure by analogy)", "solid LaN from our own calculations", "solid Sr₂N from the Materials Project", "solid Sr₃B₂N₄ from OQMD"]}}, "ground_state": {"method": "r²SCAN", "program": "our DFT code", "energy_above_hull_meV_per_atom": 18, "magnetic_order": "none"}, "notes_on_the_results": {"notes": ["Aligned by the mean electrostatic potential, HSE06's valence-band top lies 0.41 eV below r²SCAN's, and its conduction-band bottom 0.04 eV above r²SCAN's, whose gap is 1.25 eV with the supercell's settings. Unless it is said below, a deep level stays put while those edges move, so its depth changes by that edge's shift.", "The level (+1/0) is shallow: no deeper state of its electron was found by a search that began in PBEsol, and a hydrogen-like model with a calculated band mass of 0.34 free-electron masses binds it by under 0.01 eV.", "At a charge of +1, it has 5 N at 2.12 to 2.64 Å, where Sr had 5 N at 2.39 to 2.67 Å.", "These energies put the crystal 18 meV per atom above its competing phases of other formulas, which is within the functional's error, so it is taken as level with them, which narrows the chemical potentials' range or fixes them.", "With the Fermi level at the valence-band top, the formation energy is 3.31 eV at a charge of −1. By these runs that charge is never stable, and in a larger cell the defect may not keep it.", "N₂ is taken as no richer than at 1000 K and 1 bar, and all else is at 0 K. With the Fermi level less than 0.85 eV above the valence-band top its energy is below zero, so it would form until it had pushed the Fermi level back."], "on_the_method": {"known_error": "Twenty donors' levels were 0.15 eV from measured ones on average, but the seven deeper than 0.1 eV were 0.4 off and the worst 1.4; formation energies were 0.5 eV off for Schottky and Frenkel pairs, nearly all in halides, and a like calculation of neutral oxygen vacancies was 0.8 eV off."}}, "run_times": {"this_property": ["Our DFT code, r²SCAN single point (7 atoms, 72 k-points): 5 s on 4 vCPUs (AMD EPYC).", "Our DFT code, HSE06 single point with band energies (7 atoms, 128 k-points, bands at 1 k-point): 24 s on 16 vCPUs (AMD EPYC).", "Our DFT code, r²SCAN single point with band energies (7 atoms, 216 k-points, bands at 4 k-points): 5 s on 4 vCPUs (AMD EPYC).", "Our DFT code, r²SCAN DFPT Γ-point phonons, permittivity and Born charges with their ground state (7 atoms, 196 k-points, further k-points of its own for the field's response): 16 s on 16 vCPUs (AMD EPYC).", "Our DFT code, r²SCAN DFPT Γ-point phonons with their ground state (7 atoms, 768 k-points): 27 s on 16 vCPUs (AMD EPYC).", "pydefect, finite-size charge corrections, 17 runs: 2 to 5 s each on 4 vCPUs (AMD EPYC), summing to 50 s.", "Its runs, timed or not, include those on the perfect crystal, and any on an element, but not those behind its hull of competing phases."]}}